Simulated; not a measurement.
{"formula": "NbNiIn", "space_group": "F-43m", "property": "elastic stiffness", "method": {"name": "r²SCAN, from the stresses under strains of about 1% with the atoms relaxed, at 0 K", "program": "dft", "known_error": "In our tests of r²SCAN on semiconductors and insulators without moments, the bulk modulus was typically 6% from the measured one (167 crystals), and the shear modulus 4%, mostly too high (57). The strained cells have tetrahedra with Blöchl's correction."}, "notes": ["The constants are the independent ones, in Voigt's notation.", "The first three moduli are a polycrystal's, as Hill's means of Reuss's and Voigt's bounds, and they give the sound speeds and the Debye temperature. The hydrostatic bulk modulus is a single crystal's, in the limit of zero pressure. The minimum conductivity is Cahill's estimate of what vibrations alone would carry in the same solid fully disordered, at high temperature, and isn't the crystal's.", "An elastically stable crystal can still have unstable vibrations.", "The remaining notes are on the crystal's structure and ground state.", "In an intermetallic compound, boride, carbide or silicide of a transition metal, the gap in r²SCAN can be too wide as well as too narrow."], "values": {"bulk_modulus_GPa": 150, "shear_modulus_GPa": 74.1, "young_modulus_GPa": 191, "poisson_ratio": 0.29, "elastically_stable": true, "elastic_constants_GPa": {"C11": 271, "C12": 88.7, "C44": 64.5}, "density_g_per_cm3": 8.36, "hydrostatic_bulk_modulus_GPa": 150, "bulk_modulus_bounds_GPa": [150, 150], "shear_modulus_bounds_GPa": [73.1, 75.2], "universal_anisotropy_index": 0.15, "bulk_over_shear_modulus": 2.02, "young_moduli_along_x_y_z_GPa": [227, 227, 227], "linear_compressibilities_along_x_y_z_per_TPa": [2.23, 2.23, 2.23], "longitudinal_sound_speed_km_per_s": 5.45, "transverse_sound_speed_km_per_s": 2.98, "mean_sound_speed_km_per_s": 3.32, "debye_temperature_K": 380, "minimum_lattice_thermal_conductivity_W_per_m_K": 0.94}, "structure": {"cell": {"a": 5.959}, "sites": [["Nb", "4a", 0, 0, 0], ["Ni", "4c", 0.25, 0.25, 0.25], ["In", "4b", 0.5, 0.5, 0.5]], "relaxed_in": "r²SCAN", "starting_structure": "a calculated one from the Alexandria database"}, "ground_state": {"method": "r²SCAN", "program": "dft", "energy_above_hull_meV_per_atom": 52, "magnetic_order": "none"}, "run_times": {"this_property": ["r²SCAN relaxation in a fixed cell for the elastic constants, 2 runs (3 atoms, 18×18×18 k-mesh, 3 steps): 13 to 16 s each on 16 vCPUs (AMD EPYC)."]}}